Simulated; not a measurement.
{"formula": "BaVSe3", "space_group": "P6_3/mmc", "property": "Raman spectrum", "method": {"name": "harmonic modes at Γ, from force constants by displacements in r²SCAN", "program": "The DFT code, with our own scripts for the modes and their symmetries", "known_error": "In our tests on 8 metals, half of 23 measured Raman lines were met within 2.1%, but three were 13 to 15% off; none of those crystals had an imaginary mode at Γ."}, "notes": ["The lines' areas aren't calculated.", "Scattering by magnons is left out.", "A negative frequency is an imaginary one.", "The k-points can move a metal's low modes far: in our tests a denser mesh raised one by half in one metal, and made a large imaginary one real in another.", "The remaining notes are on the crystal's structure and ground state.", "A real form can lie above another if it is made at high pressure or temperature. DFT can also misrank two forms, as r²SCAN puts rutile above anatase, and hcp Co above bcc.", "Without a U, r²SCAN can turn an insulating sulfide or selenide with moments into a metal, as r²SCAN did GaV₄S₈ in our tests, though most such metals had no gap in HSE06 either.", "r²SCAN can give a metal moments that are too large, or that the real one lacks, and can choose the wrong order."], "caution": "Some of these results are doubtful; see the notes after them.", "structure": {"cell": {"a": 6.983, "c": 6.024}, "sites": [["Ba", "2c", "1/3", "2/3", 0.25], ["V", "2a", 0, 0, 0], ["Se", "6h", 0.8333, 0.6666, 0.25]], "relaxed_in": "r²SCAN", "starting_structure": "a measured one from the Crystallography Open Database"}, "values": {"lines_allowed_by_symmetry": 5, "strongest_line_cm-1": null, "strongest_line_percent_of_area": null, "strongest_line_efficiency_1e-9_per_cm_per_sr": null, "total_efficiency_1e-9_per_cm_per_sr": null, "lines": [{"frequency_cm-1": -69, "symmetry": "E1g", "kinetic_energy_and_motion": "Se 100%"}, {"frequency_cm-1": 52, "symmetry": "E2g", "kinetic_energy_and_motion": "Ba 84%, Se 16%"}, {"frequency_cm-1": 105, "symmetry": "E2g", "kinetic_energy_and_motion": "Se 85%, Ba 15%"}, {"frequency_cm-1": 158, "symmetry": "E2g", "kinetic_energy_and_motion": "Se 100%"}, {"frequency_cm-1": 203, "symmetry": "A1g", "kinetic_energy_and_motion": "Se 100%"}], "optical_modes_by_where_symmetry_allows_them": {"Raman": "A1g + E1g + 3E2g", "infrared": "2A2u + 3E1u", "neither Raman nor infrared": "A2g + 2B1g + B1u + 2B2u + 2E2u"}}, "ground_state": {"method": "r²SCAN", "program": "dft", "energy_above_hull_meV_per_atom": 21, "magnetic_order": "ferromagnetic"}, "notes_on_the_results": {"notes": ["In r²SCAN the crystal has no gap, so any laser would be in resonance.", "An imaginary frequency means that in r²SCAN the crystal would distort along that vibration. Moving the atoms along the vibration at 69i cm⁻¹ would lower the space group to C2/c or C2/m, or further, depending on how its components are combined.", "An imaginary mode, E2u at 66i cm⁻¹, isn't Raman-active, and so isn't among the lines.", "Its harmonic spectrum, by frozen waves, has a mode of 68i cm⁻¹ at M, so the crystal may distort at 0 K, and all of this is for the undistorted structure. r²SCAN can invent an imaginary mode in a magnetic metal: in our test it gave a stable ferromagnet (hcp Co) a large one, in two programs.", "The remaining notes are on the crystal's structure and ground state.", "Another structure of this formula, one from the Materials Project in space group Cmc2_1, lies 15 meV per atom below the crystal."]}, "run_times": {"this_property": ["r²SCAN finite-difference Γ-point phonons with their ground state (10 atoms, 392 k-points, spin-polarised): 6.8 min on 16 vCPUs (AMD EPYC)."]}}